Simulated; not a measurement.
{"formula": "NaSeBr4", "space_group": "P-1", "property": "effective masses", "method": {"name": "r²SCAN+rVV10 without spin–orbit coupling or phonons, as the bare bands' conductivity masses, averaged over each edge's carriers at 300 K", "program": "The DFT code and BoltzTraP2 26.3.1", "known_error": "We have no test on magnets, whose masses depend strongly on the functional."}, "notes": ["The layers lie in the ac plane.", "A carrier's mass is the harmonic mean over directions.", "The distance to the next band is the least at one k-point, among the states within 0.1 eV of the edge.", "The moments are held in their order, which a real crystal may have lost at 300 K. Another order, even of nearly the same energy, can halve or double a heavy mass.", "The remaining notes are on the crystal's structure and ground state.", "r²SCAN+rVV10 can choose the wrong magnetic order, or give one to a crystal that really has none."], "caution": "Some of these results are doubtful; see the notes after them.", "structure": {"cell": {"a": 4.25, "b": 6.315, "c": 6.958, "alpha": 101.34, "beta": 91.28, "gamma": 101.2}, "sites": [["Na", "1a", 0, 0, 0], ["Se", "1f", 0.5, 0, 0.5], ["Br", "2i", 0.1716, 0.2568, 0.3959], ["Br", "2i", 0.4238, 0.7521, 0.1523]], "relaxed_in": "r²SCAN+rVV10", "starting_structure": "a calculated one from the Alexandria database"}, "values": {"electron_mass_mₑ": 0.61, "electron_masses_by_direction_mₑ": {"at 5° from a": 0.25, "at 9° from b": 1.6, "at 5° from the normal to the ab plane": 4.0}, "electron_mass_within_layers_mₑ": 0.46, "electron_density_of_states_mass_mₑ": 1.0, "effective_density_of_conduction_states_at_300_K_per_cm3": 2.6e+19, "distance_to_the_next_conduction_band_of_its_spin_eV": 1.84, "hole_mass_mₑ": 0.4, "hole_masses_by_direction_mₑ": {"along a": 0.14, "at 10° from b": 2.3, "at 2° from the normal to the ab plane": 34}, "hole_mass_within_layers_mₑ": 0.29, "hole_density_of_states_mass_mₑ": 1.9, "effective_density_of_valence_states_at_300_K_per_cm3": 6.3e+19, "distance_to_the_next_valence_band_of_its_spin_eV": 0.82}, "ground_state": {"method": "r²SCAN+rVV10", "program": "dft", "energy_above_hull_meV_per_atom": 58, "magnetic_order": "antiferromagnetic"}, "notes_on_the_results": {"notes": ["The gap of these bands, 0.15 eV, is well under HSE06's, 0.82, so a light band's mass is probably too light.", "The magnetic cell is twice as large as the crystal's primitive cell. That folds the bands, so the next band can be the same one, brought from another wavevector.", "The remaining notes are on the crystal's structure and ground state.", "In r²SCAN+rVV10, a gap as narrow as this crystal's is often half the real one, or less."]}, "run_times": {"this_property": ["r²SCAN+rVV10 single point with band energies, 5 runs (12 atoms, 252 k-points, spin-polarised): from 42 s (bands at 76 k-points) to 57 s (bands at 264 k-points) on 16 vCPUs (Intel Xeon), summing to 3.9 min.", "BoltzTraP2, band interpolation and Boltzmann transport (12 atoms, 4 bands, 567 irreducible k-points): 6 s on 4 vCPUs (Intel Xeon).", "Together these used 63 vCPU-minutes."]}}